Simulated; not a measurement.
{"formula": "Co10AlB3", "space_group": "Fm-3m", "property": "plasma frequency and Fermi velocity", "method": {"name": "r²SCAN", "program": "The DFT code and BoltzTraP2 26.3.1", "known_error": "In our tests on 28 metals, its plasma frequencies missed the measured ones by 13% in the median and were mostly too high, most of all in the magnets Fe and FeSn, at 1.7 and 2.6 times the measured."}, "notes": ["BoltzTraP2 interpolated the bands from 1240 irreducible k-points. The sums over the Fermi surface are at 300 K, without spin–orbit coupling. The plasma frequency is Drude's, unscreened. All electrons are taken to have one mean free path λ, which isn't calculated. Correlations that make electrons heavier are left out.", "These are the figures of the magnetic order that is given, and can change much with that order.", "The remaining notes are on the crystal's structure and ground state.", "r²SCAN puts the magnetic metals Cr, Fe and Co too low in energy beside many of their compounds, so one that has been made can seem unstable, most of all where that element is among its competing phases.", "r²SCAN can give a metal moments that are too large, or that the real one lacks, and can choose the wrong order."], "values": {"plasma_frequency_eV": 2.49, "rms_fermi_velocity_1e5_m_per_s": 1.6, "resistivity_times_mean_free_path_1e-16_ohm_m2": 18.7, "spin_polarisation_of_current_percent": 67}, "structure": {"cell": {"a": 10.345}, "sites": [["Co", "32f", 0.3818, 0.3818, 0.3818], ["Co", "48h", 0, 0.1681, 0.1681], ["Al", "8c", 0.25, 0.25, 0.25], ["B", "24e", 0.2803, 0, 0]], "relaxed_in": "r²SCAN", "starting_structure": "a calculated one from the Alexandria database"}, "ground_state": {"method": "r²SCAN", "program": "dft", "energy_above_hull_meV_per_atom": 65, "magnetic_order": "ferromagnetic"}, "notes_on_the_results": {"notes": ["The mean plasma frequency is 2.27 eV for the majority spin and 1.01 eV for the minority spin, which add in squares. In these sums the two spins have 0.15 and 0.76 states per eV and atom, with root-mean-square velocities of 3.58 and 0.71 × 10⁵ m/s. With one relaxation time, the current's spin polarisation is 67%, in favour of the majority spin."]}, "run_times": {"this_property": ["r²SCAN single point with band energies, 24 runs (28 atoms, 7×7×7 k-mesh, spin-polarised): from 25 s (bands at 20 k-points) to 96 s (bands at 160 k-points) on 16 vCPUs, summing to 30 min.", "BoltzTraP2, band interpolation and Boltzmann transport, 6 runs (28 atoms): from 13 s (33 bands, 20 irreducible k-points) to 73 s (34 bands, 1,240 irreducible k-points) on 4 vCPUs (AMD EPYC), summing to 2.6 min.", "Together these used 8.1 vCPU-hours."]}}